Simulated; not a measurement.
{"formula": "TiCoSi", "space_group": "P-62m", "property": "magnetocrystalline anisotropy and orbital moments", "method": {"name": "r²SCAN with spin–orbit coupling, in the projected form, by second variation, summed by tetrahedra, without the spins' canting", "program": "dft", "known_error": "On 20 ferromagnetic metals in our tests, given their measured structures and orders, it had the measured easy direction for 16 and the anisotropy constant within a factor of two for 10, but another order can reverse its sign. r²SCAN has no unique form for spins that can tilt. On 60 random magnets with small cells, in the DFT code but with smearing, older PAW data and coarser k-meshes, the spin–orbit part in its multicollinear form, which we trust less, differed from the projected form's by a median of 21%, and had the other sign for 6."}, "notes": ["The anisotropy is for 0 K, and includes the dipolar energy. We haven't tested the orbital moments against measurements.", "The remaining notes are on the crystal's structure and ground state.", "A real form can lie above another if it is made at high pressure or temperature. DFT can also misrank two forms, as r²SCAN puts rutile above anatase, and hcp Co above bcc.", "r²SCAN puts the magnetic metals Cr, Fe and Co too low in energy beside many of their compounds, so one that has been made can seem unstable, most of all where that element is among its competing phases.", "r²SCAN can give a metal moments that are too large, or that the real one lacks, and can choose the wrong order."], "caution": "The crystal's structure or ground state is in some doubt; see the notes after the results.", "structure": {"cell": {"a": 6.059, "c": 3.635}, "sites": [["Ti", "3f", 0.4316, 0, 0], ["Co", "3g", 0.7545, 0, 0.5], ["Si", "1a", 0, 0, 0], ["Si", "2d", "1/3", "2/3", 0.5]], "relaxed_in": "r²SCAN", "starting_structure": "a calculated one from the Materials Project"}, "values": {"anisotropy_constant_MJ_per_m3": -0.055, "anisotropy_energy_meV_per_magnetic_atom": -0.013, "easy_plane_at_right_angles_to": "c", "direction_is_clear_of_the_k_point_error": true, "orbital_moments_μB": {"spins along c": {"Co": 0.035}, "spins along a": {"Co": 0.039}}}, "ground_state": {"method": "r²SCAN", "program": "dft", "energy_above_hull_meV_per_atom": 22, "magnetic_order": "antiferromagnetic"}, "notes_on_the_results": {"notes": ["In the calculated order, spins are parallel out to 2.58 Å, and opposed in all of the Co–Co pairs at 3.64 Å and in none at 4.04 Å. The real crystal's pattern can be another.", "Spin–orbit coupling is added to the collinear state by second variation. In r²SCAN the spin moments within atomic spheres are Co ±0.93 μB.", "The spins lie in the plane at right angles to c. Along c they cost 0.0132 meV per magnetic atom more, so K = −0.055 MJ/m³, to within about 0.003 from the k-points and how they are summed.", "In meV per magnetic atom, the energy along a less that along c is made of −0.0057 from spin–orbit coupling in second variation with smearing, +0.0016 from removing the smearing and −0.0091 from the dipolar fields between the atoms (without a sample's shape). Half the change in each element's spin–orbit energy is Ti +0.0000, Co −0.0032, Si −0.0021. That splits what two elements cause together equally between them, and would add up to the first part if second order were exact.", "Orbital moments are means over a site's atoms, projected on orthogonalised (Löwdin) atomic orbitals, in second variation, and positive where parallel to the atom's spin.", "The dipolar part is summed over the spin density of the run without spin–orbit coupling. It leaves out each atom's field on itself, taking an atom to be all the points that lie nearest to it. With touching spheres as the atoms, it would be −0.0096 meV per magnetic atom, in place of −0.0091.", "In its projected form, r²SCAN sees the spin density only along the direction that is being tested, so a tilt of the spins away from that direction has no exchange field. Symmetry lets the spins cant when they lie along some of these directions. The projected form leaves out the energy of that canting, which can exceed the whole anisotropy, and reverse its sign.", "The finest k-mesh has 1,440 points. The directions' energies are summed on it by tetrahedra, which have no smearing but converge more slowly with the k-mesh. The density, the spin and orbital moments and the elements' shares have a Gaussian smearing of 0.1 eV. The PAW data and the cutoff, of 561 eV, are the defaults of the DFT code.", "The remaining notes are on the crystal's structure and ground state.", "The crystal lies 22 meV per atom above another structure of this formula, one from the Materials Project in space group Pnma."]}, "run_times": {"this_property": ["r²SCAN single point (18 atoms, 180 k-points, spin-polarised): 94 s on 4 vCPUs (Intel Xeon).", "NumPy and SciPy, dipolar sum over the spin density: 22 s on 4 vCPUs (Intel Xeon).", "r²SCAN single point with force-theorem magnetic anisotropy, continued from the converged state (18 atoms, 180 k-points, 1,440-point k-mesh for the non-self-consistent bands, spin-polarised): 17 min on 4 vCPUs (Intel Xeon).", "Together these used 75 vCPU-minutes."]}}